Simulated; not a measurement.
{"formula": "Cs3NaTi2Cl9", "space_group": "C2/m", "property": "Bader charges", "method": {"name": "r²SCAN+U+rVV10 (U = 1.4 eV on Ti), with Bader's analysis of the density", "program": "our DFT code", "known_error": "In our tests on over 100 crystals, our DFT code's and VASP's mean charges of an element differed by 0.01 e in the median, and by about 0.3 e at most, in perchlorates, where our DFT code's match a calculation with all the electrons."}, "notes": ["A Bader charge is not an oxidation state: in a salt it's usually smaller, and in an alloy it also counts how the atoms share the space.", "Our own script averages the atoms' charges, and gives any maximum of the density on a bond between two like atoms of a non-metal or metalloid to those atoms.", "Electrons between the atoms, as in an electride, count as an atom's unless the density has a maximum there.", "The remaining notes are on the crystal's structure and ground state.", "r²SCAN+U+rVV10 can choose the wrong magnetic order, or give one to a crystal that really has none.", "With a U, an order of the d orbitals can distort a crystal far more than it really does."], "caution": "The crystal's structure or ground state is in some doubt; see the notes after the results.", "values": {"mean_charges_e": {"Cs": 0.87, "Na": 0.88, "Ti": 1.76, "Cl": -0.78}, "mean_basin_volumes_Å3": {"Cs": 35.4, "Na": 8.6, "Ti": 10.6, "Cl": 30.1}}, "structure": {"cell": {"a": 12.587, "b": 7.258, "c": 8.916, "beta": 90.52}, "sites": [["Cs", "2a", 0, 0, 0], ["Cs", "4i", 0.3343, 0, 0.6575], ["Na", "2c", 0, 0, 0.5], ["Ti", "4i", 0.3317, 0, 0.164], ["Cl", "2b", 0, 0.5, 0], ["Cl", "4e", 0.25, 0.25, 0], ["Cl", "4i", 0.1722, 0, 0.3191], ["Cl", "8j", 0.0873, 0.2603, 0.6808]], "relaxed_in": "r²SCAN+U+rVV10 (U = 1.4 eV on Ti)", "starting_structure": "a calculated one from the Alexandria database"}, "ground_state": {"method": "r²SCAN+U+rVV10", "program": "our DFT code", "energy_above_hull_meV_per_atom": 19, "magnetic_order": "antiferromagnetic", "kind_of_order_is_decided_in_this_method": false}, "notes_on_the_results": {"notes": ["The remaining notes are on the crystal's structure and ground state.", "The crystal's relaxation began in space group P-3m1 with 15 atoms in the primitive cell, and didn't keep that symmetry.", "The magnetic order is undecided, since the lowest states are too close to rank with confidence.", "The ground state's Fermi level lies about 0.4 eV above a gap of about 0.4 eV, with 2 electrons between them for every 30 atoms, and about 0.2 eV below a gap of about 0.9 eV, with 2 holes between them for every 30 atoms.", "The crystal comes out as a metal with its U, which suits insulators: a U favours moments, and an order of charges or orbitals that would open a gap can be missed."]}, "run_times": {"this_property": ["Our DFT code, r²SCAN+U+rVV10 single point with Bader charges (30 atoms, 144 k-points, spin-polarised): 2.2 min on 16 vCPUs (Intel Xeon)."]}}